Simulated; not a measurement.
{"formula": "Tl2ThBr6", "space_group": "P2_1/c", "property": "spin–orbit splittings at the band edges", "method": {"name": "r²SCAN with spin–orbit coupling", "program": "dft", "known_error": "In our tests on 11 semiconductors with no atom heavier than tellurium, r²SCAN's split-off energies were typically 5% under the measured ones (in Carrier and Wei, arXiv:cond-mat/0403409), while its gaps are usually too narrow, and its spin splittings have had only one test against measurement (Sakano et al., arXiv:1205.3005)."}, "notes": ["The bands, and so the gap, were made self-consistent with spin–orbit coupling, with no atom moved.", "The crystal has an inversion, which with time reversal keeps every level twofold, so no band's spins are split.", "Coordinates of k are in the reciprocal axes of the conventional cell.", "The remaining notes are on the crystal's structure and ground state.", "Without spin–orbit coupling, the gap in r²SCAN+rVV10 of a halide of Tl or Pb is typically about 10% too narrow.", "With spin–orbit coupling a gap in r²SCAN+rVV10 is usually too narrow, so it needn't be nearer the real one than the gap without."], "caution": "The crystal's structure or ground state is in some doubt; see the notes after the results.", "values": {"r²SCAN_gap_without_the_coupling_eV": 3.96, "r²SCAN_gap_with_the_coupling_eV": 3.76, "valence_top_at": "near k = (0, 0.27, 0)", "conduction_bottom_at": "near k = (0.33, 0, 0)", "valence_spin_splitting_meV": 0, "valence_spin_splitting_coefficient_α_eV_Å": 0, "conduction_spin_splitting_meV": 0, "conduction_spin_splitting_coefficient_α_eV_Å": 0}, "structure": {"cell": {"a": 7.4, "b": 8.159, "c": 12.731, "beta": 123.93}, "sites": [["Tl", "4e", 0.2796, 0.0888, 0.7508], ["Th", "2a", 0, 0, 0], ["Br", "4e", 0.1616, 0.019, 0.2607], ["Br", "4e", 0.2293, 0.7009, 0.0467], ["Br", "4e", 0.3649, 0.1845, 0.0467]], "relaxed_in": "r²SCAN+rVV10", "starting_structure": "a calculated one from the Alexandria database"}, "ground_state": {"method": "r²SCAN+rVV10", "program": "dft", "energy_above_hull_meV_per_atom": 19, "magnetic_order": "none"}, "notes_on_the_results": {"notes": ["Without the coupling, neither edge is a threefold level that lies clear of the other bands, so no split-off energy is given.", "The remaining notes are on the crystal's structure and ground state.", "The crystal's relaxation moved far from the starting structure.", "The crystal lies 19 meV per atom above another structure of this formula, one built by analogy with a form of In₂ThBr₆, in space group C2/c."]}, "run_times": {"this_property": ["r²SCAN single point (18 atoms, 18 k-points): 13 s on 4 vCPUs (Intel Xeon).", "r²SCAN single point (18 atoms, 72 k-points): 10 s on 16 vCPUs (Intel Xeon).", "r²SCAN single point with band energies, 2 runs (18 atoms, 18 k-points): 11 s (bands at 70 k-points) and 11 s (bands at 25 k-points) on 16 vCPUs.", "r²SCAN+SOC single point with band energies (18 atoms, 18 k-points, with a search for the band edges over many further k-points): 33 s on 16 vCPUs (Intel Xeon).", "Together these used 18 vCPU-minutes."]}}